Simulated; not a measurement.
{"formula": "Bi2NiMnO6", "space_group": "P2_1/c", "property": "phonon spectrum", "method": {"name": "harmonic phonons by finite displacements in r²SCAN+U", "program": "Our DFT code for the forces and phonopy 4.13 for the interpolation, with our own scripts for the force constants and sums", "known_error": "In our tests of r²SCAN, 11 of 136 crystals with a measured structure had an imaginary mode, and in 7 crystals whose lowest mode was at 20i to 73i cm⁻¹, VASP's lay within 9 cm⁻¹ of it."}, "notes": ["The force constants are from frozen waves at 8 distinct wavevectors, on a superlattice that is at least 10 Å across.", "The LO–TO splitting is from Born charges and ε∞ found by perturbation theory in our DFT code with PBEsol+U, on the crystal as relaxed in PBEsol+U, with a U of 3.9 eV on Mn and 6.2 eV on Ni, so the longitudinal modes and the highest frequency are less sure than the rest.", "The zone's boundary is listed only where a wave doubles the cell.", "The dispersion's lines are in the reciprocal axes of the conventional cell, and run from Γ up to the wave that doubles the primitive cell. A point with * is interpolated, which is least sure for the lowest branches, and can make a real mode imaginary. At ζ = 0 the longitudinal modes have their shift for that direction.", "A negative frequency is an imaginary one.", "Wavevectors q are in the reciprocal axes of the conventional cell.", "The vibrations are calculated without spin–orbit coupling, which can shift them with such heavy atoms.", "The remaining notes are on the crystal's structure and ground state.", "In our tests on oxides, the gap in r²SCAN with a U missed measured ones by 0.5 eV on average, and was about as often too wide as too narrow.", "r²SCAN+U can choose the wrong magnetic order, or give one to a crystal that really has none."], "caution": "Some of these results are doubtful; see the notes after them.", "values": {"has_imaginary_modes": true, "most_imaginary_frequency_cm-1": -50, "most_imaginary_at": "q = (1/2, 0, 0)", "highest_frequency_cm-1": 623, "optical_frequencies_at_gamma_cm-1": [50, 53, 65, 70, 74, 89, 92, 94, 100, 110, 119, 140, 156, 173, 206, 208, 208, 230, 235, 237, 245, 254, 254, 261, 263, 285, 292, 301, 305, 322, 325, 342, 356, 363, 373, 379, 381, 387, 397, 407, 411, 415, 454, 464, 466, 467, 486, 488, 489, 490, 513, 518, 530, 553, 566, 591, 609], "frequencies_at_zone_boundary_cm-1": {"q = (1/2, 0, 0)": [-50, 47, 59, 69, 77, 79, 84, 84, 88, 88, 91, 91, 121, 137, 160, 173, 191, 191, 196, 206, 213, 217, 237, 245, 252, 254, 255, 260, 279, 297, 297, 301, 324, 331, 333, 333, 344, 349, 386, 392, 395, 402, 409, 427, 455, 456, 477, 482, 483, 490, 495, 496, 509, 511, 520, 522, 606, 606, 610, 623], "q = (1/2, 1/2, 0)": [30, 30, 58, 58, 63, 63, 68, 68, 97, 97, 107, 107, 145, 145, 165, 165, 188, 188, 194, 194, 207, 207, 223, 223, 243, 243, 263, 263, 280, 280, 303, 303, 320, 320, 344, 344, 371, 371, 392, 392, 397, 397, 416, 416, 450, 450, 472, 472, 492, 492, 502, 502, 520, 520, 528, 528, 590, 590, 601, 601], "q = (0, 1/2, 0)": [39, 39, 65, 65, 69, 69, 81, 81, 88, 88, 99, 99, 149, 149, 170, 170, 187, 187, 196, 196, 213, 213, 230, 230, 244, 244, 261, 261, 275, 275, 300, 300, 327, 327, 352, 352, 370, 370, 388, 388, 408, 408, 414, 414, 452, 452, 468, 468, 491, 491, 494, 494, 505, 505, 537, 537, 593, 593, 607, 607], "q = (1/2, 0, 1/2)": [42, 42, 66, 66, 76, 76, 81, 81, 86, 86, 101, 101, 138, 138, 147, 147, 189, 189, 200, 200, 210, 210, 235, 235, 255, 255, 257, 257, 275, 275, 316, 316, 326, 326, 343, 343, 362, 362, 386, 386, 394, 394, 415, 415, 454, 454, 471, 471, 485, 485, 499, 499, 519, 519, 535, 535, 590, 590, 611, 611], "q = (1/2, 1/2, 1/2)": [48, 48, 56, 56, 58, 58, 70, 70, 86, 86, 116, 116, 159, 159, 170, 170, 176, 176, 206, 206, 218, 218, 220, 220, 240, 240, 266, 266, 276, 276, 301, 301, 332, 332, 334, 334, 365, 365, 385, 385, 399, 399, 423, 423, 451, 451, 469, 469, 493, 493, 502, 502, 522, 522, 552, 552, 558, 558, 599, 599], "q = (0, 0, 1/2)": [50, 50, 53, 53, 57, 57, 82, 82, 102, 102, 107, 107, 122, 122, 143, 143, 196, 196, 216, 216, 233, 233, 239, 239, 250, 250, 261, 261, 286, 286, 304, 304, 325, 325, 349, 349, 374, 374, 390, 390, 399, 399, 413, 413, 455, 455, 465, 465, 472, 472, 490, 490, 511, 511, 515, 515, 599, 599, 609, 609], "q = (0, 1/2, 1/2)": [53, 53, 60, 60, 70, 70, 76, 76, 93, 93, 100, 100, 152, 152, 178, 178, 178, 178, 187, 187, 221, 221, 237, 237, 244, 244, 260, 260, 285, 285, 298, 298, 329, 329, 354, 354, 374, 374, 378, 378, 396, 396, 408, 408, 463, 463, 473, 473, 478, 478, 494, 494, 503, 503, 516, 516, 606, 606, 621, 621]}, "dispersion_cm-1": {"(ζ, 0, 0)": {"ζ = 0": [0, 0, 0, 50, 53, 70, 74, 79, 89, 92, 97, 110, 119, 140, 156, 172, 175, 205, 208, 208, 233, 235, 245, 249, 254, 254, 263, 285, 291, 292, 301, 314, 322, 325, 341, 356, 363, 378, 379, 381, 387, 400, 407, 415, 444, 464, 466, 467, 476, 486, 489, 490, 490, 513, 524, 553, 566, 577, 591, 609], "ζ = 1/4*": [37, 42, 51, 55, 65, 72, 79, 91, 92, 96, 99, 109, 113, 128, 155, 160, 176, 190, 198, 211, 217, 221, 241, 247, 252, 255, 262, 266, 272, 296, 305, 307, 324, 328, 341, 347, 359, 364, 379, 392, 396, 401, 407, 416, 453, 456, 472, 474, 483, 489, 493, 497, 500, 512, 516, 537, 591, 591, 598, 617], "ζ = 1/2": [-50, 47, 59, 69, 77, 79, 84, 84, 88, 88, 91, 91, 121, 137, 160, 173, 191, 191, 196, 206, 213, 217, 237, 245, 252, 254, 255, 260, 279, 297, 297, 301, 324, 331, 333, 333, 344, 349, 386, 392, 395, 402, 409, 427, 455, 456, 477, 482, 483, 490, 495, 496, 509, 511, 520, 522, 606, 606, 610, 623]}, "(0, ζ, 0)": {"ζ = 0": [0, 0, 0, 50, 54, 65, 70, 74, 90, 92, 94, 100, 110, 140, 156, 173, 174, 205, 208, 211, 230, 237, 237, 245, 254, 260, 261, 285, 292, 300, 301, 305, 322, 325, 342, 356, 363, 373, 381, 387, 397, 402, 411, 415, 423, 454, 465, 466, 467, 486, 488, 489, 506, 518, 530, 550, 566, 588, 591, 609], "ζ = 1/4*": [34, 35, 39, 56, 64, 71, 78, 85, 86, 88, 95, 107, 119, 127, 165, 179, 186, 195, 205, 208, 218, 223, 232, 239, 247, 252, 257, 272, 286, 290, 300, 305, 324, 325, 346, 351, 363, 378, 386, 386, 405, 406, 412, 413, 437, 455, 463, 467, 479, 485, 491, 499, 505, 510, 531, 545, 581, 590, 593, 612], "ζ = 1/2": [39, 39, 65, 65, 69, 69, 81, 81, 88, 88, 99, 99, 149, 149, 170, 170, 187, 187, 196, 196, 213, 213, 230, 230, 244, 244, 261, 261, 275, 275, 300, 300, 327, 327, 352, 352, 370, 370, 388, 388, 408, 408, 414, 414, 452, 452, 468, 468, 491, 491, 494, 494, 505, 505, 537, 537, 593, 593, 607, 607]}, "(0, 0, ζ)": {"ζ = 0": [0, 0, 0, 50, 53, 70, 74, 89, 92, 94, 99, 110, 119, 140, 156, 168, 178, 205, 208, 208, 230, 235, 237, 245, 254, 254, 263, 285, 291, 292, 301, 319, 322, 326, 341, 356, 363, 379, 381, 381, 387, 407, 410, 415, 425, 464, 465, 466, 467, 486, 489, 489, 490, 513, 518, 553, 566, 591, 593, 609], "ζ = 1/4*": [29, 32, 43, 54, 63, 67, 71, 87, 88, 98, 106, 107, 118, 135, 149, 160, 184, 203, 207, 217, 230, 237, 238, 244, 250, 256, 257, 269, 284, 293, 309, 310, 326, 326, 336, 357, 369, 377, 382, 389, 392, 405, 409, 415, 436, 464, 465, 466, 468, 481, 489, 490, 494, 513, 517, 532, 590, 596, 596, 612], "ζ = 1/2": [50, 50, 53, 53, 57, 57, 82, 82, 102, 102, 107, 107, 122, 122, 143, 143, 196, 196, 216, 216, 233, 233, 239, 239, 250, 250, 261, 261, 286, 286, 304, 304, 325, 325, 349, 349, 374, 374, 390, 390, 399, 399, 413, 413, 455, 455, 465, 465, 472, 472, 490, 490, 511, 511, 515, 515, 599, 599, 609, 609]}}, "density_of_states": {"bin_width_cm-1": 40, "percent_of_modes": [1, 11, 8, 4, 7, 9, 8, 6, 7, 8, 5, 7, 10, 3, 3, 3], "percent_imaginary": 0.2}, "mean_frequency_cm-1": null, "zero_point_energy_meV_per_atom": null, "vibrational_entropy_J_per_K_mol_atoms": null, "isochoric_heat_capacity_J_per_K_mol_atoms": null}, "structure": {"cell": {"a": 5.359, "b": 5.624, "c": 9.371, "beta": 124.77}, "sites": [["Bi", "4e", 0.235, 0.0554, 0.7425], ["Ni", "2a", 0, 0, 0], ["Mn", "2d", 0.5, 0, 0.5], ["O", "4e", 0.1702, 0.1888, 0.4662], ["O", "4e", 0.2586, 0.7198, 0.4525], ["O", "4e", 0.3442, 0.0291, 0.2589]], "relaxed_in": "r²SCAN+U (U = 2.4 eV on Ni and 1.7 eV on Mn)", "starting_structure": "a calculated one from the Materials Project"}, "ground_state": {"method": "r²SCAN+U", "program": "our DFT code", "energy_above_hull_meV_per_atom": 19, "magnetic_order": "ferromagnetic"}, "notes_on_the_results": {"notes": ["There are imaginary modes at 1 of the 8 wavevectors that were calculated. The lowest calculated mode is 50i cm⁻¹ at q = (1/2, 0, 0). It has 64% of its kinetic energy on Bi and 35% on O. O moves furthest. So the crystal would distort at 0 K, unless zero-point motion prevents it. Heat can make such a structure stable, which harmonic phonons can't show.", "The optical frequencies at Γ are without the shift of the longitudinal modes, which takes none above the highest.", "The sums over the modes don't count as values, since they need every mode to be real. With every imaginary mode, which is 0.2% of all, taken as a real one of the same size, the sums over the zone give a mean frequency of 302 cm⁻¹, a zero-point energy of 56.1 meV per atom, and at 298 K an entropy of 23.6 and a heat capacity of 20.3 J/(K·mol of atoms).", "The forces are those of its calculated ferromagnetic order at 0 K."]}, "run_times": {"this_property": ["Our DFT code, r²SCAN+U single point, 145 runs (spin-polarised): from 34 s (20 atoms, 128 k-points) to 2.9 min (40 atoms, 4×4×4 k-mesh) on 16 vCPUs, summing to 4.2 h.", "Our DFT code, PBEsol+U single point (20 atoms, 36 k-points, spin-polarised): 15 s on 4 vCPUs (AMD EPYC).", "Our DFT code, PBEsol+U single point, 2 runs (20 atoms, spin-polarised): 15 s (180 k-points) and 17 s (192 k-points) on 16 vCPUs (AMD EPYC).", "Our DFT code, PBEsol+U relaxation (20 atoms, 90 k-points, spin-polarised, 7 steps): 25 s on 16 vCPUs (AMD EPYC).", "Our DFT code, PBEsol+U single point with band energies, 2 runs (20 atoms, 180 k-points, spin-polarised): 13 s (bands at 22 k-points) and 31 s (bands at 166 k-points) on 16 vCPUs (AMD EPYC).", "Our DFT code, PBEsol+U DFPT permittivity and Born charges with their ground state (20 atoms, 180 k-points, further k-points of its own for the field's response, spin-polarised): 3.6 min on 16 vCPUs (AMD EPYC).", "phonopy, phonon spectrum and thermal properties from given force constants (20 atoms): 16 s on 4 vCPUs (Intel Xeon).", "phonopy, phonon density of states from given force constants (20 atoms): 5 s on 4 vCPUs (Intel Xeon).", "phonopy, phonon dispersion from given force constants (20 atoms): 2 s on 4 vCPUs (Intel Xeon).", "Together these used 69 vCPU-hours."]}}